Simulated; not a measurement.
{"formula": "Zr4V3WFe4", "space_group": "Amm2", "property": "magnetic ground state among collinear orders", "method": {"name": "r²SCAN", "program": "dft", "known_error": "On metals of V to Ni other than oxides and halides in our tests, it told rightly whether a magnet has a net moment or is an antiferromagnet in 82 of 96, made strong magnets' net moments 14% too large on average, and gave moments to 13 of 22 that have no magnetic order. Its competing phases and elements may have used any of our builds. Put on one zero, their energies agreed within 0.13 meV per atom in nine of ten, but about one magnetic run in fifty ended in another state."}, "notes": ["The moments are spins alone, and a site's is that within a sphere whose radius is about 0.4 of its atom's shortest bond.", "A label such as Zr1 counts that element's sites, in the structure's order.", "The values with spin–orbit coupling rest on a further run, with no atom moved and the spins started along c. All the others leave it out.", "r²SCAN puts the magnetic metals Cr, Fe and Co too low in energy beside many of their compounds, so one that has been made can seem unstable, most of all where that element is among its competing phases.", "Plain r²SCAN's moments in the antiferromagnetic metals that we tested were about right where the measured ones are large, but 1 to 2 μB too high where those are about 2 μB or less. Plain r²SCAN also gives moments, small or large, to many metals that have no magnetic order."], "caution": "Some of these results are doubtful; see the notes after them.", "values": {"magnetic_order": "antiferromagnetic", "kind_of_order_is_decided_in_this_method": true, "net_moment_μB_per_formula_unit": 0.0, "site_moments_μB": {"Zr1": [0.32, -0.32], "Zr2": [0.25, -0.25], "V1": [1.59, -1.59], "Fe1": [2.41, -2.41], "Fe2": [2.6, -2.6]}, "with_spin_orbit": {"sizes_of_spin_moments_μB": {"Zr": 0.28, "V": {"from": 0.0, "to": 1.59}, "Fe": {"from": 2.4, "to": 2.6}}}, "without_it_on_the_same_k_points": {"sizes_of_spin_moments_μB": {"Zr": 0.29, "V": {"from": 0.0, "to": 1.59}, "Fe": {"from": 2.41, "to": 2.6}}}, "list_of_orders": [{"order": "the ground state's order (spins opposed in all of the Fe1–V1 pairs at 2.50 Å, none of the Fe1–Fe2 pairs at 2.55 Å, none of the Fe2–Fe2 pairs at 2.57 Å, all of the Fe2–V1 pairs at 2.57 Å and all of the Fe1–Fe1 pairs at 4.32 Å)", "energy_meV_per_magnetic_atom": -2.9}, {"order": "spins opposed in all of the Fe1–V1 pairs at 2.50 Å, none of the Fe1–Fe2 pairs at 2.55 Å, none of the Fe2–Fe2 pairs at 2.57 Å, all of the Fe2–V1 pairs at 2.57 Å and none of the Fe1–Fe1 pairs at 4.32 Å", "energy_meV_per_magnetic_atom": 0}, {"order": "spins opposed in all of the Fe1–V1 pairs at 2.50 Å, none of the Fe1–Fe2 pairs at 2.55 Å, none of the Fe2–Fe2 pairs at 2.57 Å, half of the Fe2–V1 pairs at 2.57 Å and all of the Fe1–Fe1 pairs at 4.32 Å (0.5 μB on V)", "energy_meV_per_magnetic_atom": 40}]}, "structure": {"cell": {"a": 8.442, "b": 5.151, "c": 8.858}, "sites": [["Zr", "4c", 0.1855, 0, 0], ["Zr", "4c", 0.3059, 0, 0.3307], ["V", "2a", 0, 0, 0.506], ["V", "4e", 0.5, 0.2508, 0.5813], ["W", "2b", 0.5, 0, 0.834], ["Fe", "4c", 0.2446, 0, 0.6662], ["Fe", "4d", 0, 0.2483, 0.255]], "relaxed_in": "r²SCAN", "starting_structure": "a calculated one, made by putting other elements into a structure from the Materials Project or the Crystallography Open Database and relaxing it with the learned potential PET-OMat"}, "ground_state": {"method": "r²SCAN", "program": "dft", "energy_above_hull_meV_per_atom": 19}, "notes_on_the_results": {"notes": ["By their coarse meshes of k-points, the list's energies can be several meV off.", "Spins are opposed in all of the Fe1–V1 pairs at 2.51 Å and in none of the Fe2–Fe2 pairs at 2.56 Å.", "This is the lowest state found from 28 collinear starts. The list's distances and energies, per magnetic atom, are from rougher runs with fewer k-points, on the structure relaxed from parallel spins. With the two compared states relaxed and with the full k-points, this state lies 5.4 meV per magnetic atom below the state that parallel spins led to. Some spins of a parallel start turned over by themselves, so there is no relaxed parallel state to compare with. The list leaves out further states, from +45 up. The atoms that count as magnetic here are 1/3 of the V and all of the Fe."]}}